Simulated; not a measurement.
{"formula": "Sr3P4", "space_group": "Fdd2", "property": "self-trapping of a carrier as a small polaron", "of": {"carrier": "electron"}, "method": {"name": "r²SCAN+rVV10 supercell at one k-point, searched from several distortions in PBEsol, with the carrier's self-interaction avoided by taking its energy from an orbital of the distorted, neutral cell and its forces from a run with a twentieth of it, and corrected for the cell's size", "program": "VASP 6.6.1, with our DFT code for the permittivities, and pydefect 0.10.1 for the correction", "known_error": "In 34 cases in oxides and halides, of which only three were free holes, it agreed with measurement on whether a carrier traps itself."}, "notes": ["A starting distortion around a single atom was calculated for Sr, and for no other element."], "caution": "The crystal's structure or ground state is in some doubt; see the notes after the results.", "structure": {"cell": {"a": 14.26, "b": 17.33, "c": 5.833}, "sites": [["Sr", "8a", 0, 0, 0], ["Sr", "16b", 0.0022, 0.1684, 0.5048], ["P", "16b", 0.0808, 0.4988, 1.002], ["P", "16b", 0.0915, 0.1726, 0.9948]], "relaxed_in": "r²SCAN+rVV10", "starting_structure": "a measured one from the Crystallography Open Database"}, "values": {"trapping_energy_eV": 0.0}, "ground_state": {"method": "r²SCAN+rVV10", "program": "our DFT code", "energy_above_hull_meV_per_atom": 0, "magnetic_order": "none"}, "notes_on_the_results": {"notes": ["The supercell has 56 atoms, and its images lie 11.7 Å apart. In that cell, at one mean-value k-point, away from Γ, VASP relaxed four starting distortions with PBEsol, in which none bound the electron, and then the likeliest that hadn't stayed localised with r²SCAN+rVV10. In r²SCAN+rVV10, at that k-point, the undistorted cell's lowest empty orbital is 62% on P and 38% on Sr, counting only what lies within spheres about the atoms, which would miss much of it if it is s-like.", "No self-trapped electron was found. Held on a bonded pair of P that were 2.24 Å apart, it costs 0.4 eV more than a free one in PBEsol. From the likeliest other starting structure it spread too far to count as localised in both functionals, even when the forces that it exerts on the atoms were artificially increased. So the trapping energy is given as 0. A large polaron, wider than the cell, isn't ruled out.", "The remaining notes are on the crystal's structure and ground state.", "At its size, the gap in r²SCAN+rVV10 is typically 20 to 40% too narrow, by our tests, and can be under half the real one."]}, "run_times": {"this_property": ["Our DFT code, r²SCAN single point, 2 runs (14 atoms): 14 s (24 k-points) and 38 s (160 k-points) on 4 vCPUs (AMD EPYC).", "Our DFT code, r²SCAN single point with band energies (14 atoms, 24 k-points, bands at 45 k-points): 9 s on 16 vCPUs (AMD EPYC).", "Our DFT code, r²SCAN single point with band energies, 2 runs (14 atoms, 24 k-points): 17 s (bands at 15 k-points) and 23 s (bands at 26 k-points) on 4 vCPUs (AMD EPYC).", "Our DFT code, r²SCAN DFPT Γ-point phonons, permittivity and Born charges with their ground state (14 atoms, 81 k-points, further k-points of its own for the field's response): 76 s on 16 vCPUs (AMD EPYC).", "pydefect, finite-size charge corrections: 2 s on 4 vCPUs (AMD EPYC)."]}}